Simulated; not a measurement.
{"series": "Ions by the loss of OiPr from Ge(OiPr)X3, in the gas", "what_changes": "the ligand X", "about": "These values are gathered from the members' own records, and the series may have further members that aren't given here. A pair of members is compared in the methods that have both. The methods disagree on it if two put it in opposite orders, each by more than any stated margin, and it's otherwise too close to tell if one is within that margin. Signs are counted likewise. A percentage is null where the mean size is within the margin. Agreement between methods doesn't show that they're right.", "quantities": [{"quantity": "the threshold at 0 K of dissociative attachment, with the electron on what is lost, in eV", "methods_and_checks": ["A threshold is the least energy that an electron has to bring for the parts at rest, with no barrier or resonance calculated, and a negative one means that the step gives out energy. Single points in PySCF, in a triple-zeta basis with diffuse functions (quadruple zeta for CCSD(T)), on ωB97X-D3(BJ) structures, with a shared spin–orbit shift and, unless the value is vertical, zero-point energy. A member may never have been made. Each ion has the lowest form that any start reached. Other isomers weren't searched for, and may lie lower. Thresholds of attachment aren't checked against measurements."], "members": [{"member": "e⁻ + GeH3(OiPr) → GeH3 + OiPr⁻ (X = H)", "ωB97M-V": 1.97, "PBE0-D3(BJ)": 1.93, "r²SCAN-D4": 1.82, "B2GP-PLYP-D3(BJ)": 2.05, "CCSD(T)": 2.02}, {"member": "e⁻ + GeMe3(OiPr) → GeMe3 + OiPr⁻ (X = Me)", "ωB97M-V": 2.33, "PBE0-D3(BJ)": 2.24, "r²SCAN-D4": 2.15, "B2GP-PLYP-D3(BJ)": 2.37}, {"member": "e⁻ + GeCl3(OiPr) → GeCl3 + OiPr⁻ (X = Cl)", "ωB97M-V": 1.96, "PBE0-D3(BJ)": 1.88, "r²SCAN-D4": 1.78, "B2GP-PLYP-D3(BJ)": 2.05}], "agreement": {"margin": 0.05, "all methods": {"on_each_member's_sign": {"agree": 3, "disagree": 0}, "on_each_pair's_order": {"agree": 2, "disagree": 0, "too_close_to_tell": 1}}, "PBE0-D3(BJ) against ωB97M-V": {"on_each_member's_sign": {"agree": 3, "disagree": 0}, "on_each_pair's_order": {"agree": 2, "disagree": 0, "too_close_to_tell": 1}, "mean_difference": -0.07, "mean_absolute_difference_as_percent_of_the_mean_size": 3.4, "mean_absolute_difference_in_changes_between_members_as_percent_of_their_mean_size": 13.5}, "r²SCAN-D4 against ωB97M-V": {"on_each_member's_sign": {"agree": 3, "disagree": 0}, "on_each_pair's_order": {"agree": 2, "disagree": 0, "too_close_to_tell": 1}, "mean_difference": -0.17, "mean_absolute_difference_as_percent_of_the_mean_size": 8.1, "mean_absolute_difference_in_changes_between_members_as_percent_of_their_mean_size": 8.1}, "B2GP-PLYP-D3(BJ) against ωB97M-V": {"on_each_member's_sign": {"agree": 3, "disagree": 0}, "on_each_pair's_order": {"agree": 2, "disagree": 0, "too_close_to_tell": 1}, "mean_difference": 0.07, "mean_absolute_difference_as_percent_of_the_mean_size": 3.4, "mean_absolute_difference_in_changes_between_members_as_percent_of_their_mean_size": 13.5}}}, {"quantity": "the threshold at 0 K of dissociative ionisation, in eV", "methods_and_checks": ["A threshold is the least energy that an electron has to bring for the parts at rest, with no barrier or resonance calculated, and a negative one means that the step gives out energy. Single points in PySCF, in a triple-zeta basis with diffuse functions (quadruple zeta for CCSD(T)), on ωB97X-D3(BJ) structures, with a shared spin–orbit shift and, unless the value is vertical, zero-point energy. A member may never have been made. Each ion has the lowest form that any start reached. Other isomers weren't searched for, and may lie lower. The check that follows covers only the members that are marked as within it. On 16 measured thresholds of dissociative ionisation (of halomethanes, three hydrides and three carbonyls), ωB97M-V is off by a mean of 0.25 eV (2.1%), which passes the limit of 3% that was set beforehand, as do its trends."], "members": [{"member": "e⁻ + GeH3(OiPr) → GeH3⁺ + OiPr + 2 e⁻ (X = H)", "ωB97M-V": 11.6, "PBE0-D3(BJ)": 11.57, "r²SCAN-D4": 11.65, "B2GP-PLYP-D3(BJ)": 11.73, "CCSD(T)": 11.82}, {"member": "e⁻ + GeMe3(OiPr) → GeMe3⁺ + OiPr + 2 e⁻ (X = Me)", "ωB97M-V": 10.29, "PBE0-D3(BJ)": 10.13, "r²SCAN-D4": 10.18, "B2GP-PLYP-D3(BJ)": 10.4}, {"member": "e⁻ + GeCl3(OiPr) → GeCl3⁺ + OiPr + 2 e⁻ (X = Cl)", "ωB97M-V": 12.17, "PBE0-D3(BJ)": 12.04, "r²SCAN-D4": 12.05, "B2GP-PLYP-D3(BJ)": 12.29}], "agreement": {"margin": 0.05, "all methods": {"on_each_member's_sign": {"agree": 3, "disagree": 0}, "on_each_pair's_order": {"agree": 3, "disagree": 0}}, "PBE0-D3(BJ) against ωB97M-V": {"on_each_member's_sign": {"agree": 3, "disagree": 0}, "on_each_pair's_order": {"agree": 3, "disagree": 0}, "mean_difference": -0.107, "mean_absolute_difference_as_percent_of_the_mean_size": 0.9, "mean_absolute_difference_in_changes_between_members_as_percent_of_their_mean_size": 6.9}, "r²SCAN-D4 against ωB97M-V": {"on_each_member's_sign": {"agree": 3, "disagree": 0}, "on_each_pair's_order": {"agree": 3, "disagree": 0}, "mean_difference": -0.06, "mean_absolute_difference_as_percent_of_the_mean_size": 0.8, "mean_absolute_difference_in_changes_between_members_as_percent_of_their_mean_size": 9.0}, "B2GP-PLYP-D3(BJ) against ωB97M-V": {"on_each_member's_sign": {"agree": 3, "disagree": 0}, "on_each_pair's_order": {"agree": 3, "disagree": 0}, "mean_difference": 0.12, "mean_absolute_difference_as_percent_of_the_mean_size": 1.1, "mean_absolute_difference_in_changes_between_members_as_percent_of_their_mean_size": 1.1}}}, {"quantity": "the threshold at 0 K of dissociative attachment, with the electron on what remains, in eV", "methods_and_checks": ["A threshold is the least energy that an electron has to bring for the parts at rest, with no barrier or resonance calculated, and a negative one means that the step gives out energy. Single points in PySCF, in a triple-zeta basis with diffuse functions (quadruple zeta for CCSD(T)), on ωB97X-D3(BJ) structures, with a shared spin–orbit shift and, unless the value is vertical, zero-point energy. A member may never have been made. Each ion has the lowest form that any start reached. Other isomers weren't searched for, and may lie lower. Thresholds of attachment aren't checked against measurements."], "members": [{"member": "e⁻ + GeH3(OiPr) → GeH3⁻ + OiPr (X = H)", "ωB97M-V": 2.07, "PBE0-D3(BJ)": 1.98, "r²SCAN-D4": 1.92, "B2GP-PLYP-D3(BJ)": 2.3, "CCSD(T)": 2.24}, {"member": "e⁻ + GeMe3(OiPr) → GeMe3⁻ + OiPr (X = Me)", "ωB97M-V": 2.83, "PBE0-D3(BJ)": 2.77, "r²SCAN-D4": 2.69, "B2GP-PLYP-D3(BJ)": 2.99}, {"member": "e⁻ + GeCl3(OiPr) → GeCl3⁻ + OiPr (X = Cl)", "ωB97M-V": -0.19, "PBE0-D3(BJ)": -0.23, "r²SCAN-D4": -0.26, "B2GP-PLYP-D3(BJ)": 0.02}], "agreement": {"margin": 0.05, "all methods": {"on_each_member's_sign": {"agree": 2, "disagree": 0, "too_close_to_tell": 1}, "on_each_pair's_order": {"agree": 3, "disagree": 0}}, "PBE0-D3(BJ) against ωB97M-V": {"on_each_member's_sign": {"agree": 3, "disagree": 0}, "on_each_pair's_order": {"agree": 3, "disagree": 0}, "mean_difference": -0.0633, "mean_absolute_difference_as_percent_of_the_mean_size": 3.7, "mean_absolute_difference_in_changes_between_members_as_percent_of_their_mean_size": 1.7}, "r²SCAN-D4 against ωB97M-V": {"on_each_member's_sign": {"agree": 3, "disagree": 0}, "on_each_pair's_order": {"agree": 3, "disagree": 0}, "mean_difference": -0.12, "mean_absolute_difference_as_percent_of_the_mean_size": 7.1, "mean_absolute_difference_in_changes_between_members_as_percent_of_their_mean_size": 2.6}, "B2GP-PLYP-D3(BJ) against ωB97M-V": {"on_each_member's_sign": {"agree": 2, "disagree": 0, "too_close_to_tell": 1}, "on_each_pair's_order": {"agree": 3, "disagree": 0}, "mean_difference": 0.2, "mean_absolute_difference_as_percent_of_the_mean_size": 11.8, "mean_absolute_difference_in_changes_between_members_as_percent_of_their_mean_size": 2.3}}}]}